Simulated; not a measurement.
{"formula": "Ba3InRh2O9", "space_group": "P6_3/mmc", "property": "band gap", "method": {"name": "HSE06, without phonons or spin–orbit coupling", "program": "dft", "known_error": "In our one test on a magnet of a 4d or 5d metal HSE06's gap was about 2 eV wider than the measured one, and in 44 magnetic insulators of 3d metals it missed by 0.7 eV on average."}, "notes": ["Whether the gap is direct is judged in the zone of the magnetic cell, which is twice as large as the crystal's primitive cell and folds its bands.", "HSE06 with spin–orbit coupling isn't set up here for magnets.", "Spin–orbit coupling, which is left out, may change this gap.", "An atomic sphere holds only a third to three quarters of a 4d or 5d ion's spin.", "The remaining notes are on the crystal's structure and ground state.", "r²SCAN can choose the wrong magnetic order, or give one to a crystal that really has none."], "caution": "Some of these results are doubtful; see the notes after them.", "structure": {"cell": {"a": 5.82, "c": 14.424}, "sites": [["Ba", "2b", 0, 0, 0.25], ["Ba", "4f", "1/3", "2/3", 0.0871], ["In", "2a", 0, 0, 0], ["Rh", "4f", "1/3", "2/3", 0.6604], ["O", "6h", 0.5156, 0.0312, 0.25], ["O", "12k", 0.1723, 0.3446, 0.5847]], "relaxed_in": "r²SCAN", "starting_structure": "a guess, made by putting other elements into another crystal's structure, and relaxing or resizing it with learned potentials"}, "values": {"band_gap_eV": 0.8, "gap_type": "indirect", "least_direct_gap_eV": 0.97, "band_gap_with_spin_orbit_eV": null, "sizes_of_the_largest_moments_within_atomic_spheres_μB": {"Rh": 0.77, "O": 0.16}}, "ground_state": {"method": "r²SCAN", "program": "dft", "energy_above_hull_meV_per_atom": 0, "band_gap_eV": 0.17, "magnetic_order": "antiferromagnetic"}, "notes_on_the_results": {"notes": ["HSE06 was started in more than one way, since it can stay in whichever state of an open shell it begins with.", "The run that is given began from a filling of the orbitals that a search in PBEsol+U had found, with a U on the d or f orbitals in its semilocal first stage alone.", "It ends 0.8 meV per atom below the state that HSE06 reaches from r²SCAN's moments alone, on the same structure.", "Its orbitals have less symmetry than the structure, which wasn't relaxed in that state.", "A distortion would probably widen the gap, and an edge may lie at only some of the k-points that the structure makes equivalent.", "Another state of the electrons lies only 0.8 meV per atom above this one in HSE06, and has a gap of about 0.7 eV, so the result hangs on a very small difference in energy.", "HSE06 can hold up moments and open a false gap in a compound of a 4d or 5d metal that is really a metal, as many ruthenates and molybdates are.", "The remaining notes are on the crystal's structure and ground state.", "The ground state leaves out spin–orbit coupling, which is strong on Rh, and can change or remove the moments, and with them the order and any gap."]}, "run_times": {"this_property": ["HSE06 single point with band energies, 2 runs (60 atoms, 8 k-points, bands at 7 k-points, spin-polarised): 3.1 to 10 min each on 32 vCPUs (Intel Xeon).", "PBEsol+U single point, 6 runs (60 atoms, 4 k-points, spin-polarised): 20 to 96 s each on 4 vCPUs (Intel Xeon), summing to 7.3 min.", "PBEsol+U search for the lowest filling of the orbitals (60 atoms, 4 k-points, spin-polarised, light settings): 11 min on 16 vCPUs (Intel Xeon).", "HSE06 single point with band energies (60 atoms, 8 k-points, bands at 4 k-points, spin-polarised): 57 min on 32 vCPUs (Intel Xeon).", "Together these used 41 vCPU-hours."]}}